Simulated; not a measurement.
{"property": "core-level binding energies and their shifts (XPS)", "surface": "aminated monoclinic HfO₂(001), with 3.8 bridging NH₂ and 3.8 bridging OH per nm²", "species": "CO2 (carbon dioxide), after a reaction on the surface. It has become CH2NO2 (with NH2 from the slab, bonded to the surface's Hf). Within the slab 2 Hf–N bonds opened.", "structure_from": "r²SCAN+rVV10 in our DFT code relaxed it, after a search with a learned potential. That search was for the whole adsorbate and met this product on the way, so other products may lie lower, and the barrier to it wasn't calculated. In that functional it lies at -1.24 eV from the clean slab and the free adsorbate.", "series": ["Core levels of the products of the adsorption of oxidants on aminated monoclinic HfO₂(001), with 3.8 bridging NH₂ and 3.8 bridging OH per nm², changing the oxidant", "Core levels of the products of the adsorption of CO2 on monoclinic HfO₂(001), changing how the surface is ended"], "slab": "The slab was cut from the bulk crystal, with 4 trilayers, of which the lowest is held. NH₃ was split on it, at places that were sought with the learned potential PET-MAD and ranked in r²SCAN+rVV10. Its back has the same ending, which is held too. Here its cell has 24 H, 8 N, 66 O, 32 Hf and C in all, on 1.06 nm², which makes 0.95 of the added species per nm². The clean face is metastable, as a rearranged form of a slab of 128 atoms lies about 0.5 eV lower in r²SCAN+rVV10.", "definition": "A binding energy is the energy that takes one electron out of that atom's core shell, with the other electrons relaxed and the nuclei held, as in the main line of an X-ray photoelectron spectrum (XPS). It counts from the clean face's vacuum level, with the substrate's own lines held where they are on the clean face, as spectra are aligned in practice. A measured spectrum counts from the sample's Fermi level, and so lies several eV lower, so it's the distances between the lines here, the substrate's included, that compare with one. A shift is this line less the other, so that a positive one is a higher binding energy. Its initial-state part is the change in the depth of the shell's Kohn–Sham level without a hole, and its final-state part is the rest, which is negative where the hole is better screened. Satellites, multiplets and vibrations are left out.", "method": "Plane-wave PAW DFT in VASP 6.6.1, in r²SCAN, HSE06 and PBEsol, all on that one structure, with a cutoff of 450 eV, real-space projectors, Gaussian smearing of 0.05 eV, the Γ point, and the Coulomb kernel cut off across the vacuum. The PAW files are H, N_GW, O, Hf_sv_GW and C. Each energy is the difference of two self-consistent total energies, with and without the hole (ΔSCF). The hole is spherical and has no spin, and the rest of the core is frozen. The runs have no spin. The electron leaves the slab. Our own classical correction turns the thin slab, with a hole in every cell, into a thick solid with one hole. It treats the hole as a charge in a layered dielectric (after Komsa and Pasquarello, Phys. Rev. Lett. 110, 095505, 2013), whose permittivity is the slab's own answer to a field in r²SCAN. With a hole the bands' fillings are held, with few or no empty bands, so VASP's warnings of too few bands and of their order are expected. The energy is minimised until a step gains under 3 meV, or for at most 16 steps (twice, if those still gain over 30), in PBEsol from the ground state's orbitals, and then in each other functional from the last one's. That aims at the state which grows out of the ground state, though where the hole pulls an empty level down, electrons can drift into it. Charges are Bader's, from critic2, and count the hole's own. They're only a rough guide to a shift, since a hole makes its atom's basin swell, and the border between two atoms of one element moves easily. So a species' gain of Bader electrons overstates what the hole draws from the slab, most of all where its atom is bonded to the surface. A bond here is a distance within about 0.4 Å of the sum of two covalent radii.", "scale": "The calculation gives only differences, so each functional is made to match one measured line of each element, which no shift depends on: O 1s at 539.9 eV in H2O gas (as given by Ozaki et al., 2016); C 1s at 290.84 eV in CH4 gas (as given by Wang and Chong, 2025); Hf 4f7/2 at 14.2 eV from the Fermi level in hafnium (as given by the X-Ray Data Booklet), with HSE06 made to match r²SCAN on HfCl4 gas instead; N 1s at 405.52 eV in NH3 gas (as given by Jana and Herbert, 2023). ", "known_errors": "Our lab check was on OH, water and small molecules on oxides, half of them on TiO₂. r²SCAN missed 14 measured shifts between two lines of one element in one sample by 0.30 eV on average, or 11% of their mean size (HSE06 by 0.31 eV and PBEsol by 0.29 eV), and by 1.1 at most, and had the right sign in 14 of the 14 of 0.2 eV or more. It missed 4 distances between lines of unlike elements by 0.34 eV on average, or 0.16% (HSE06 by 0.26 eV and PBEsol by 0.53 eV), and by 0.5 at most. That met our own marks. It had no case like this one, with such a species on this sort of substrate, so these values' errors may be larger. A transition metal's own line in a compound is less sure: r²SCAN missed 6 measured shifts of Ti, Cr, Fe and Co between gases by 0.45 eV on average, or 18% (HSE06 by 0.30 eV). The scale of Hf is set in a metallic crystal, and carries over to other materials less well. On such scales r²SCAN's binding energies of gases were off from measurements by -0.1 to +0.1 eV for Sn, -1.2 to -0.3 eV for Ti, -1.1 to -0.3 eV for Cr, +0.3 to +0.4 eV for Fe and +0.2 to +0.9 eV for Co (at most 0.3%), and no other element was tested. A distance between such a line and another element's has that error too, and shifts between like compounds should be surer. On the molecules by which we chose the PAW files, r²SCAN's shifts differed on average from those of all-electron PySCF, whose whole core relaxes, by 0.03 eV for O (2%; 8 molecules; 0.05 eV in the final-state part alone), 0.05 eV for C (1%; 10 molecules; 0.03 eV in the final-state part alone), 0.04 eV for Hf (2%; 3 molecules; 0.25 eV in the final-state part alone) and 0.04 eV for N (1%; 8 molecules; 0.02 eV in the final-state part alone). In tests on a few insulators and semiconductors, a line moved by 0.03 eV on average and 0.16 at most with the holes twice as far apart, at the same coverage (21 holes, in PBEsol); by 0.03 eV on average and 0.10 at most with a thicker slab (9 holes, in PBEsol); by 0.01 eV on average and 0.08 at most with a finer k-mesh (15 holes, in PBEsol); by 0.03 eV on average and 0.13 at most with a cutoff of 600 eV and exact projectors (9 holes, in r²SCAN). Between our thin slabs of one compound, the distance of the substrate's own lines from each other varies by up to about 0.4 eV (0.7 in SrTiO₃). No shift of a surface species from a free molecule was checked against measurements, and such a one also has the error of the face's vacuum level. The lines are for this coverage, and include the field of the species in the other cells. In three PBEsol tests outside metals, a quarter of the coverage moved a line by 0.14 to 0.37 eV, or 14 to 27% of the species' change to the vacuum level. A line also depends on its structure: bonds 0.02 Å shorter moved one molecule's Hf 4f by 0.22 eV.", "substrate": {"about": "Its own lines are of a hole on one atom near the clean slab's middle, which is only 5 Å under its outermost atoms, moved by their initial-state shifts to the mean of that element's atoms there.", "binding_energy_eV": {"Hf 4f7/2": {"r²SCAN": 20.8, "HSE06": 20.77, "PBEsol": 20.41}, "O 1s": {"r²SCAN": 534.71, "HSE06": 534.7, "PBEsol": 534.81}}, "standard_deviation_of_those_atoms'_levels_in_r²SCAN_eV": {"Hf": 0.02, "O": 0.16}, "electronic_permittivity_in_the_slab's_middle_in_r²SCAN": 4.3, "change_of_the_vacuum_level_from_the_clean_face's_in_r²SCAN_eV": -0.23}, "lines": [{"line": "O 1s", "atom": "O1", "which_is": "O in CO2, bonded to C, and to 2 Hf of the surface", "atoms_like_it_with_itself": 1, "bond_lengths_ang": {"C": [1.3], "surface Hf": [2.2, 2.22]}, "height_over_the_clean_face's_outermost_heavy_atom_ang": -0.1, "binding_energy_eV": {"r²SCAN": 536.84, "HSE06": 536.85, "PBEsol": 536.86}, "shifts": [{"from": "the substrate's own line", "eV": {"r²SCAN": 2.13, "HSE06": 2.16, "PBEsol": 2.05}, "initial-state_part_in_r²SCAN_eV": 1.07, "final-state_part_in_r²SCAN_eV": 1.06}, {"from": "free CO2's O bonded to C", "eV": {"r²SCAN": -4.6, "HSE06": -4.57, "PBEsol": -4.56}, "initial-state_part_in_r²SCAN_eV": -1.97, "final-state_part_in_r²SCAN_eV": -2.63}], "in_r²SCAN": {"bader_charge_without_and_with_the_hole_e": [-1.3, -0.76], "species'_gain_of_bader_electrons_with_the_hole": 0.42, "correction_for_the_hole's_images_already_included_eV": 3.2}}, {"line": "C 1s", "atom": "C2", "which_is": "C in CO2, bonded to 2 O, and to N of the surface", "atoms_like_it_with_itself": 1, "bond_lengths_ang": {"O": [1.25, 1.3], "surface N": [1.34]}, "height_over_the_clean_face's_outermost_heavy_atom_ang": 1.0, "doubt": "Its energy was slow to settle, probably as electrons drifted into a level that the hole pulls down. So every functional's value may include some or all of that transfer, and a measured line may be split, or lie higher. ", "binding_energy_eV": {"r²SCAN": 294.26, "HSE06": 294.54, "PBEsol": 294.01}, "shifts": [{"from": "free CO2's C bonded to 2 O", "eV": {"r²SCAN": -3.36, "HSE06": -3.37, "PBEsol": -3.36}, "initial-state_part_in_r²SCAN_eV": -0.63, "final-state_part_in_r²SCAN_eV": -2.73}], "in_r²SCAN": {"bader_charge_without_and_with_the_hole_e": [2.17, 0.78], "species'_gain_of_bader_electrons_with_the_hole": 1.0, "correction_for_the_hole's_images_already_included_eV": 3.33}}, {"line": "O 1s", "atom": "O3", "which_is": "O in CO2, bonded to C, and to Hf of the surface", "atoms_like_it_with_itself": 1, "bond_lengths_ang": {"C": [1.25], "surface Hf": [2.42]}, "height_over_the_clean_face's_outermost_heavy_atom_ang": 1.1, "binding_energy_eV": {"r²SCAN": 536.44, "HSE06": 536.44, "PBEsol": 536.45}, "shifts": [{"from": "the substrate's own line", "eV": {"r²SCAN": 1.73, "HSE06": 1.75, "PBEsol": 1.64}, "initial-state_part_in_r²SCAN_eV": 0.53, "final-state_part_in_r²SCAN_eV": 1.2}, {"from": "free CO2's O bonded to C", "eV": {"r²SCAN": -5.0, "HSE06": -4.98, "PBEsol": -4.97}, "initial-state_part_in_r²SCAN_eV": -2.51, "final-state_part_in_r²SCAN_eV": -2.49}], "in_r²SCAN": {"bader_charge_without_and_with_the_hole_e": [-1.24, -0.7], "species'_gain_of_bader_electrons_with_the_hole": 0.41, "correction_for_the_hole's_images_already_included_eV": 3.33}}, {"line": "Hf 4f7/2", "atom": "Hf4", "which_is": "surface Hf bonded to 5 O, and to 2 O of the species", "atoms_like_it_with_itself": 1, "bond_lengths_ang": {"O": [1.99, 2.03, 2.09, 2.15, 2.21], "species O": [2.2, 2.42]}, "height_over_the_clean_face's_outermost_heavy_atom_ang": -1.3, "binding_energy_eV": {"r²SCAN": 20.79, "HSE06": 20.77, "PBEsol": 20.41}, "shifts": [{"from": "the substrate's own line", "eV": {"r²SCAN": -0.01, "HSE06": 0.0, "PBEsol": -0.01}, "initial-state_part_in_r²SCAN_eV": -0.18, "final-state_part_in_r²SCAN_eV": 0.17}], "in_r²SCAN": {"bader_charge_without_and_with_the_hole_e": [2.62, 2.76], "correction_for_the_hole's_images_already_included_eV": 3.0}}, {"line": "N 1s", "atom": "N5", "which_is": "surface N bonded to 2 H, and to C of the species", "atoms_like_it_with_itself": 1, "bond_lengths_ang": {"H": [1.0, 1.01], "species C": [1.34]}, "height_over_the_clean_face's_outermost_heavy_atom_ang": 2.0, "binding_energy_eV": {"r²SCAN": 405.14, "HSE06": 405.14, "PBEsol": 405.03}, "in_r²SCAN": {"bader_charge_without_and_with_the_hole_e": [-1.34, -1.26], "correction_for_the_hole's_images_already_included_eV": 3.48}}, {"line": "Hf 4f7/2", "atom": "Hf6", "which_is": "surface Hf bonded to 6 O, and to O of the species", "atoms_like_it_with_itself": 1, "bond_lengths_ang": {"O": [2.02, 2.04, 2.15, 2.2, 2.22, 2.23], "species O": [2.22]}, "height_over_the_clean_face's_outermost_heavy_atom_ang": -1.6, "binding_energy_eV": {"r²SCAN": 21.08, "HSE06": 21.07, "PBEsol": 20.69}, "shifts": [{"from": "the substrate's own line", "eV": {"r²SCAN": 0.28, "HSE06": 0.3, "PBEsol": 0.27}, "initial-state_part_in_r²SCAN_eV": 0.13, "final-state_part_in_r²SCAN_eV": 0.15}], "in_r²SCAN": {"bader_charge_without_and_with_the_hole_e": [2.66, 2.81], "correction_for_the_hole's_images_already_included_eV": 2.96}}], "agreement_of_the_functionals": {"shifts_whose_sign_they_agree_on": 6, "shifts_whose_sign_they_disagree_on": 0, "other_shifts_within_0.1_eV_of_zero_in_one_or_more": 1, "their_mean_span": "0.05 eV, or 2% of the shifts' mean size"}, "clean_face's_top_atoms'_binding_energies_in_r²SCAN_eV": ["N bonded to 2 H and 2 Hf, 0.0 Å deep: 402.16", "Hf bonded to 5 O and N, 1.3 Å deep: 20.60", "O bonded to H and 2 Hf, 0.9 Å deep: 535.74", "Hf bonded to 6 O and N, 1.6 Å deep: 20.81", "O bonded to 2 Hf, 0.4 Å deep: 534.07", "O bonded to 3 Hf, 1.8 Å deep: 534.58", "O bonded to 4 Hf, 2.9 Å deep: 535.05"], "structure": {"about": "In Å, with z along the outward normal. The atoms with lines are numbered, and the rest of the species and the slab's nearest atoms follow.", "cell_ang": [[10.179, 0.0, 0.0], [0.0, 10.368, 0.0], [0.0, 0.0, 25.0]], "atoms": ["O1 0.00 0.00 0.00", "C2 0.57 0.29 1.14", "O3 1.20 1.36 1.22", "Hf4 0.79 1.70 -1.14", "N5 0.42 -0.61 2.12", "Hf6 -1.32 -1.03 -1.46", "H 0.94 -0.49 2.97", "H 0.02 -1.50 1.88", "O -0.76 2.63 -0.31", "O -3.09 -1.97 -1.69", "O 1.97 3.27 -1.64", "O -0.66 -2.52 -0.24", "O 0.21 0.21 -2.49", "O -2.46 0.65 -0.72", "O 2.68 0.68 -0.92", "O -2.07 -0.31 -3.39", "O -0.25 2.72 -2.80", "O -0.29 -2.48 -2.79", "H -1.83 1.37 -0.42", "H 3.24 1.35 -0.47", "H -1.83 6.59 -0.41", "H 0.68 4.53 0.45", "Hf -1.31 4.18 -1.44", "O 2.00 -1.97 -1.69", "Hf 0.77 -3.55 -1.18", "Hf -3.78 -1.37 -3.72", "Hf 1.31 3.83 -3.70", "Hf 1.31 -1.36 -3.69", "H 4.52 0.38 0.93", "Hf -0.91 1.19 -4.13"]}, "run_times": ["the ground state of a slab in VASP, in PBEsol and then r²SCAN and then HSE06, with its answer to a field (131 atoms): 1,929 s on 16 vCPUs (Intel Xeon).", "a core hole of a slab in VASP, in PBEsol and then r²SCAN and then HSE06, 6 runs (131 atoms): 1,183 to 2,052 s each on 16 vCPUs (AMD EPYC, Intel Xeon)."]}